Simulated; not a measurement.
{"formula": "CoFeBr6", "space_group": "C2/m", "property": "electric field gradients and quadrupole couplings", "method": {"name": "r²SCAN+U+rVV10 (U = 2.3 eV on Co and 2.5 eV on Fe)", "program": "dft", "known_error": "In our tests on 74 crystals, none a known magnet or with a U, 83 quadrupole couplings lay typically 10% from the measured ones, but small ones can be far off, and in four salts with nearly degenerate d orbitals Fe's Mössbauer splittings were mostly 1.6 to 3 times too large."}, "notes": ["The gradients are for atoms at rest. Vzz is the tensor's principal value of largest size. A coupling is the size of eQVzz/h, for the isotope's tabulated quadrupole moment Q (Stone, IAEA, INDC(NDS)-0833, 2021). A site's number counts its element's sites in the structure's order.", "The gradients are those of the magnetic state, whose order, uneven filling of the orbitals or slight distortion can give a site a gradient or an asymmetry that the structure's symmetry forbids. Where it makes a site's atoms differ, the largest is given. An NQR line leaves out the hyperfine field of that order, which would split it.", "The remaining notes are on the crystal's structure and ground state.", "In our tests on five chlorides and bromides, the gap in r²SCAN with a U was up to 1.5 eV too narrow.", "r²SCAN+U+rVV10 can choose the wrong magnetic order, or give one to a crystal that really has none."], "caution": "The crystal's structure or ground state is in some doubt; see the notes after the results.", "values": {"sites": {"Co": {"Vzz_1e21_V_per_m2": -15.1, "asymmetry": 0.03, "isotope": "59Co", "quadrupole_coupling_size_MHz": 153, "highest_NQR_line_MHz": 32.8}, "Fe": {"Vzz_1e21_V_per_m2": 0.11, "asymmetry": 0.79}, "Br1": {"Vzz_1e21_V_per_m2": -26.3, "asymmetry": 0.38, "Vzz_axis": "along b", "isotope": "79Br", "quadrupole_coupling_size_MHz": 197, "highest_NQR_line_MHz": 101}, "Br2": {"Vzz_1e21_V_per_m2": -27.5, "asymmetry": 0.4, "Vzz_axis": "at 89° to its shortest bond (to Co)", "isotope": "79Br", "quadrupole_coupling_size_MHz": 205, "highest_NQR_line_MHz": 105}}}, "structure": {"cell": {"a": 6.475, "b": 11.154, "c": 6.185, "beta": 89.5}, "sites": [["Co", "2a", 0, 0, 0], ["Fe", "2c", 0, 0, 0.5], ["Br", "4i", 0.3106, 0, 0.2444], ["Br", "8j", 0.156, 0.1566, 0.75]], "relaxed_in": "r²SCAN+U+rVV10 (U = 2.3 eV on Co and 2.5 eV on Fe)", "starting_structure": "a calculated one from the Alexandria database"}, "ground_state": {"method": "r²SCAN+U+rVV10", "program": "dft", "energy_above_hull_meV_per_atom": 133, "magnetic_order": "antiferromagnetic"}, "notes_on_the_results": {"notes": ["By Löwdin's projections, Br1's p orbital along the axis of Vzz holds 1.92 electrons, and the two across it 1.74 each on average; Br2's p orbital along the axis of Vzz holds 1.93 electrons, and the two across it 1.73 each on average. These counts move charge from anions to cations, so they compare only between sites with like neighbours, and to about 0.03 electron. In our tests an imbalance of under 0.2 electron followed the gradient poorly.", "The remaining notes are on the crystal's structure and ground state.", "The crystal's structure is within 0.1 Å of space group P-31m.", "The electrons with a U may settle in several states, and this is the lowest that a search found in this cell."]}, "run_times": {"this_property": ["r²SCAN+U+rVV10 single point with electric field gradients (16 atoms, 90 k-points, spin-polarised): 31 s on 16 vCPUs (Intel Xeon).", "r²SCAN+U+rVV10 single point (16 atoms, 90 k-points, spin-polarised): 46 s on 16 vCPUs (Intel Xeon).", "Together these used 21 vCPU-minutes."]}}